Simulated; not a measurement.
{"defect": "interstitial H", "place": "4.8 Å into the GaN from interface 2, the N face, (000-1), of GaN under SiO₂", "stack": "SiO₂ on the polar faces of GaN", "series": ["interstitial H in a stack of SiO₂ on the polar faces of GaN, by its depth at interface 1, the Ga face, (0001), of GaN under SiO₂"], "model": "The clean cell has 266 atoms and is 11.5 × 11.5 Å in the plane. It repeats 12 Å of GaN and 13 Å of amorphous SiO₂, with no vacuum. In the plane the GaN has r²SCAN's lattice constant (a = 3.184 Å). The film is one small, fully bonded network of about 2.3 g/cm³, which stands in for the glass. Interface 1 has 12 Ga–O bonds to the film. Interface 2 has seven N–Si and four N–Ga bonds to the film, with four Ga atoms in the film beside it. Both faces' bonding was chosen by counting electrons, to fill every bond and to offset the crystal's polarisation. The cell has one threefold Ga atom and three threefold O atoms. The cell is one of 48 networks that were annealed by switching bonds under a model of springs, with six H atoms on chosen sorts of site. The learned potential PET-MAD relaxed the lowest, and r²SCAN chose among eight for a low energy, a clean gap, a small field in the channel and a usual density. The cell was aged until 47 anneals and pushes with PET-MAD proposed nothing that r²SCAN put 0.01 eV lower. r²SCAN then relaxed its atoms and its period. A real interface has many local structures, and this is only one.", "method": "Plane-wave PAW DFT in our DFT code, with waves that fade out about a cutoff of 510 eV and end at 561, the one k-point (¼, ¼, ¼) and 0.01 eV of Gaussian smearing. The meta-GGA r²SCAN and the screened hybrid HSE06 each relaxed all the atoms, at a fixed lattice. The learned potential PET-MAD, which knows no charge, relaxed 70 starts near this site and proposed 32 forms. Rough neutral single points, and then the relaxed states' orbitals, suggested which charges could be stable with the Fermi level between about -0.2 and 3.5 eV on HSE06's scale below. No charge past ±4 was tried, nor past ±2 in a cell that differs from the clean one only by an O atom or an added H. r²SCAN relaxed the likeliest forms, and some that were built by rule, with the charge +1, 0 or −1. In each charge that it held, it also relaxed any new form among the lowest two that another learned potential found from those forms and 32 or more distortions. That search had two rounds, whose starts and forms are counted together, repeats included. The second had more and other distortions, and handed up to twice as many forms to r²SCAN. HSE06 relaxed the lowest of them and further starts, with the charge +1, 0 or −1. Each charge's lowest state was then solved again, in every functional, with a free spin and a search for lower electronic states. A charge counts only if it stays at the defect. Its periodic images are removed by this study's own solution of Komsa and Pasquarello's model, with a Gaussian charge and a fitted dipole between layers of calculated permittivity, lined up at the far atoms. As a check, HSE06 relaxed each state again in a cell of twice the area, without that search. A layer's band edges are calculated apart, in the same functional on a k-mesh, and lined up by the potential at its inner atoms. They are the bulk material's, and lack a thin layer's confinement, though a monolayer's are those of the lone sheet. A crystal's have r²SCAN's shift from spin–orbit coupling, which nothing else has, and a glass's lie in the tails of its bands. No energy has vibrations or temperature.", "known_errors": "Against 10 measured levels of dangling bonds at Si and SiC under SiO₂, HSE06 was 0.58 eV off on average (28% of the gap). That failed our check, as it did no better between like cases than predicting no change. On Si its +1/0 levels were on average 0.31 eV too low (28%), and its 0/−1 levels 0.13 eV too high (12%). On SiC those of a C adatom over a second-layer C, which may not be the measured centre, were 2.01 eV too high (62%). On the hollow site, which was tried afterwards, its +1/0 level was 0.43 eV too low (13%), and its 0/−1 level 0.92 eV too high (28%). Against 46 measured levels of main-group defects in bulk crystals, placed in the middle of such stacks' channels, HSE06 gave a value for 43, and was 0.13 eV off on average (7% of the gap). That missed our marks, but beat predicting no change between like cases. Against 24 measured levels of transition metals placed likewise, HSE06 was 0.18 eV off on average (13% of the gap). That passed our check. Against 9 measured levels in insulators, which are less surely assigned, HSE06 gave a value for 7, and was 0.54 eV off on average (8% of the insulator's calculated gap), mostly too low. That missed our marks, but beat predicting no change between like cases. Against 36 measured valence offsets at insulators, HSE06 was 0.73 eV off on average (36% of their size), mostly too low. That missed our marks, but beat predicting no change between like cases. HSE06's isotropic hyperfine couplings were a median of 22% from 9 measured ones. That missed our marks, but beat predicting no change between like cases. This stack's HSE06 barrier for holes from GaN into amorphous SiO₂, at its (0001) face, is 1.16 eV (53%) under the median of 4 laboratories' measurements, which span 1.4 eV. This stack's HSE06 barrier for holes from GaN into amorphous SiO₂, at its (000-1) face, is 1.60 eV (60%) under the median of 2 laboratories' measurements, which span 1.1 eV. This stack's HSE06 barrier for electrons from GaN into amorphous SiO₂, at its (0001) face, is 0.31 eV (11%) over one laboratory's measurement. This stack's HSE06 barrier for electrons from GaN into amorphous SiO₂, at its (000-1) face, is 1.10 eV (52%) over one laboratory's measurement. A 4×4 k-mesh moved r²SCAN's formation energies of seven defects by up to 0.03 eV (about 1%) in a stack on Si that is 12 Å wide, and a Si vacancy's by 0.18 eV (about 5%) in one of 11 Å. The search for forms had one round unless the method says two, and it can miss a lower one, above all in a glass. After one round, a harder search put some charge over 0.1 eV lower in r²SCAN in 18 of 70 random defects, by 0.55 eV on average (19% of those formation energies) and up to 1.3. After two, a third round did so in 8 of 50 others, by 0.47 eV on average (23% of those formation energies) and up to 1.0. A state with fewer than two unpaired electrons had our DFT code's light search for lower electronic states, and its standard one lowered none of 180 such states. In 139 defects, VASP's r²SCAN levels on the same structures differed by 0.02 eV on average (0.8% of the first layer's HSE06 gap).", "notes": ["At a level outside the gap of GaN, one of the two charges would in time give its carrier to those bands. It stays at the defect here, since this thin cell's gap is wider or its own atoms hold it."], "conventions": "Edges, levels and orbitals count from each functional's own valence edge of GaN, where that layer comes nearest to the defect. A formation energy has the Fermi level there, and exchanges atoms with H₂ molecules. Atoms keep their numbers in the clean stack. The near atoms' places count from the defect's centre, with z across the layers. Each is at its periodic image nearest that, so a bond may cross the cell's edge. An IAO charge is an atom's charge in our DFT code's intrinsic atomic orbitals. A distortion includes any shift of whole layers against each other, which so small a cell can exaggerate.", "band_edges_eV": {"HSE06": {"GaN": {"valence": 0.0, "conduction": 3.21}, "amorphous SiO₂": {"valence": -1.07, "conduction": 6.4}}, "HISS": {"GaN": {"valence": 0.0, "conduction": 4.06}, "amorphous SiO₂": {"valence": -1.3, "conduction": 7.24}}, "TASK": {"GaN": {"valence": 0.0, "conduction": 3.11}, "amorphous SiO₂": {"valence": -0.91, "conduction": 7.58}}, "r²SCAN": {"GaN": {"valence": 0.0, "conduction": 2.36}, "amorphous SiO₂": {"valence": -0.77, "conduction": 5.6}}, "G₀W₀ from HSE06, in the bulk crystal, on HSE06's scale, with no like correction to the defect's levels": {"known_error": "G₀W₀'s edges aren't shown to be better than the hybrids'. It has no vertex terms or vibrations, its gap of Si is 1.41 eV, or 26% over the 1.12 measured at room temperature, and a start from r²SCAN made seven crystals' gaps 6 to 15% narrower.", "GaN": {"valence": -0.8, "conduction": 3.11}}}, "lowest held charges as the Fermi level rises through the gap of GaN": {"HSE06": ["+1", "−1"], "HISS": ["+1", "−1"], "TASK": ["+1", "−1"], "r²SCAN": ["+1", "−1"]}, "charge_transition_levels": [{"charges": "+1/0", "eV": {"HSE06": 3.69, "HISS": 4.19, "TASK": 3.41, "r²SCAN": 3.0}, "against GaN": {"over the conduction edge": ["HSE06", "HISS", "TASK", "r²SCAN"]}, "in_HSE06": {"both_charges_can_be_the_lowest": false, "mass_weighted_distortion_angstrom_root_u": 8.3, "note": "The two charges differ in their bonds, so the distortion and any relaxation energy include that rebonding, which may have a barrier.", "from the edges of GaN, eV": {"over_valence": 3.69, "under_conduction": -0.48}, "from the edges of amorphous SiO₂, eV": {"over_valence": 4.76, "under_conduction": 2.71}, "at the fixed atoms of charge 0": {"vertical_level_eV": 0.05, "relaxation_energy_eV": 3.63}, "eV in a cell of twice the area": 3.63}}, {"charges": "+1/−1", "eV": {"HSE06": 2.83, "HISS": 3.28, "TASK": 2.4, "r²SCAN": 2.22}, "against GaN": {"in the gap": ["HSE06", "HISS", "TASK", "r²SCAN"]}, "in_HSE06": {"both_charges_can_be_the_lowest": true, "mass_weighted_distortion_angstrom_root_u": 8.7, "note": "The two charges differ in their bonds, so the distortion and any relaxation energy include that rebonding, which may have a barrier.", "from the edges of GaN, eV": {"over_valence": 2.83, "under_conduction": 0.38}, "from the edges of amorphous SiO₂, eV": {"over_valence": 3.91, "under_conduction": 3.57}, "eV in a cell of twice the area": 2.81}}, {"charges": "0/−1", "eV": {"HSE06": 1.98, "HISS": 2.38, "TASK": 1.4, "r²SCAN": 1.45}, "against GaN": {"in the gap": ["HSE06", "HISS", "TASK", "r²SCAN"]}, "in_HSE06": {"both_charges_can_be_the_lowest": false, "mass_weighted_distortion_angstrom_root_u": 2.3, "from the edges of GaN, eV": {"over_valence": 1.98, "under_conduction": 1.23}, "from the edges of amorphous SiO₂, eV": {"over_valence": 3.05, "under_conduction": 4.42}, "at the fixed atoms of charge 0": {"vertical_level_eV": 3.08, "relaxation_energy_eV": 1.1}, "at the fixed atoms of charge −1": {"vertical_level_eV": 1.09, "relaxation_energy_eV": 0.89}, "eV in a cell of twice the area": 2.0}}], "U = E(q+1) + E(q−1) − 2E(q), in eV, by q": {"0": {"HSE06": -1.71, "HISS": -1.81, "TASK": -2.01, "r²SCAN": -1.55}}, "charge_states": [{"charge": "+1", "formation_energy_eV": {"HSE06": -0.69, "HISS": -1.05, "r²SCAN": -0.1}, "in_HSE06": {"net_spin_moment_mu_B": 0, "atoms": [{"atom": "H267", "bonds_angstrom": {"N68": 1.005}, "iao_charge": 0.24}, {"atom": "Ga53", "bonds_angstrom": {"N41": 1.883, "N35": 1.893, "N38": 1.897, "N8": 2.27}, "bond_angles_degrees": [92.1, 92.3, 93.0, 119.2, 119.4, 120.8], "iao_charge": 0.85, "iao_charge_in_the_clean_stack": 0.86}, {"atom": "N68", "bonds_angstrom": {"H267": 1.005, "Ga86": 1.948, "Ga80": 1.949, "Ga83": 1.95}, "bond_angles_degrees": [101.9, 105.1, 105.4, 113.7, 114.2, 114.8], "iao_charge": -0.79, "iao_charge_in_the_clean_stack": -0.85}], "new_bonds_angstrom": {"N8–Ga53": 2.27, "N68–H267": 1.0}, "broken_bonds_angstrom": {"Ga53–N68": 2.98}, "largest_move_of_a_host_atom_angstrom": {"within 5 Å": 0.8, "beyond": 0.14}, "included_correction_for_periodic_images_eV": 0.05, "near_atoms_angstrom": {"Ga58": [-1.31, 1.25, -0.9], "Ga55": [-0.43, -1.79, -0.87], "Ga48": [1.78, 0.5, -0.93], "N73": [-1.32, 1.24, 1.06], "N63": [1.78, 0.49, 1.04], "N70": [-0.45, -1.78, 1.07], "N43": [1.34, -1.3, -1.52], "N44": [0.44, 1.76, -1.6], "N41": [-1.69, -0.51, -1.66], "Ga89": [0.45, 1.77, 1.7], "Ga88": [1.33, -1.3, 1.7], "Ga86": [-1.71, -0.5, 1.81], "H267": [-3.55, -0.99, 0.32], "Ga60": [0.93, 3.52, -0.89], "Ga47": [2.67, -2.55, -0.84], "N75": [0.93, 3.53, 1.06], "N68": [-3.53, -1.03, 1.32], "Ga53": [-3.49, -1.05, -1.66], "N35": [-3.95, -2.88, -1.48], "N38": [-4.86, 0.27, -1.58], "Ga83": [-4.88, 0.29, 1.81], "Ga80": [-3.97, -2.87, 1.78], "N8": [-3.56, -1.12, -3.92]}}, "change of HSE06's formation energy in a cell of twice the area, eV": 0.06, "higher_forms_without_the_electronic_search": {"HSE06": [{"eV_higher": 0.06, "net_spin_moment_mu_B": 0, "new_bonds_angstrom": {"Ga55–H267": 1.93, "N70–H267": 1.01}, "broken_bonds_angstrom": {"Ga55–N70": 2.9}}], "r²SCAN": [{"eV_higher": 0.04, "net_spin_moment_mu_B": 0, "new_bonds_angstrom": {"Ga55–H267": 1.9, "N70–H267": 1.01}, "broken_bonds_angstrom": {"Ga55–N70": 2.88}}, {"eV_higher": 0.16, "net_spin_moment_mu_B": 0, "new_bonds_angstrom": {"N70–H267": 1.03}}, {"eV_higher": 0.2, "net_spin_moment_mu_B": 0, "new_bonds_angstrom": {"N68–H267": 1.03}}, {"eV_higher": 0.26, "net_spin_moment_mu_B": 0, "new_bonds_angstrom": {"N67–H267": 1.03}}]}}, {"charge": "0", "formation_energy_eV": {"HSE06": 3.0, "HISS": 3.14, "r²SCAN": 2.9}, "in_HSE06": {"net_spin_moment_mu_B": 1, "atoms": [{"atom": "H267", "bonds_angstrom": {}, "iao_charge": 0.05}], "largest_move_of_a_host_atom_angstrom": {"within 5 Å": 0.03, "beyond": 0.02}, "hirshfeld_spins": {"H267": 0.35, "N73": 0.07, "N70": 0.07, "N63": 0.07}, "hyperfine_couplings_MHz": [{"atom": "H267", "isotope": "H-1", "isotropic": 1181.5, "principal_values": [1180.3, 1181.0, 1183.2]}, {"atom": "Ga58", "isotope": "Ga-69", "isotropic": -94.9, "principal_values": [-99.5, -99.4, -85.8]}, {"atom": "Ga55", "isotope": "Ga-69", "isotropic": -88.7, "principal_values": [-93.1, -92.7, -80.4]}, {"atom": "N73", "isotope": "N-14", "isotropic": 18.6, "principal_values": [15.0, 15.0, 25.8]}], "localised_orbitals": [{"eV": 0.26, "spin": "up", "filling": 1.0, "share_on_the_near_atoms": 0.74, "largest_shares": {"H267": 0.32, "N70": 0.08, "N63": 0.08, "N73": 0.08}}, {"eV": 2.91, "spin": "down", "filling": 0.0, "share_on_the_near_atoms": 0.8, "largest_shares": {"H267": 0.43}}], "included_correction_for_periodic_images_eV": 0.0, "near_atoms_angstrom": {"H267": [0.0, 0.0, 0.0], "Ga58": [-1.31, 1.23, -0.91], "Ga55": [-0.45, -1.77, -0.89], "Ga48": [1.77, 0.5, -0.95], "N73": [-1.33, 1.27, 1.08], "N63": [1.8, 0.5, 1.05], "N70": [-0.46, -1.8, 1.09], "N43": [1.34, -1.31, -1.54], "N44": [0.43, 1.78, -1.62], "N41": [-1.79, -0.53, -1.61], "Ga89": [0.45, 1.77, 1.7], "Ga88": [1.33, -1.3, 1.69], "Ga86": [-1.78, -0.52, 1.75], "Ga60": [0.92, 3.53, -0.9], "Ga53": [-3.51, -1.02, -0.87], "Ga47": [2.66, -2.55, -0.85], "N75": [0.92, 3.53, 1.05]}}, "change of HSE06's formation energy in a cell of twice the area, eV": 0.0}, {"charge": "−1", "formation_energy_eV": {"HSE06": 4.98, "HISS": 5.51, "r²SCAN": 4.35}, "in_HSE06": {"net_spin_moment_mu_B": 0, "atoms": [{"atom": "H267", "bonds_angstrom": {"Ga58": 1.798, "Ga55": 1.822, "Ga48": 1.862}, "bond_angles_degrees": [107.8, 107.9, 108.1], "iao_charge": -0.24}], "new_bonds_angstrom": {"Ga48–H267": 1.86, "Ga55–H267": 1.82, "Ga58–H267": 1.8}, "largest_move_of_a_host_atom_angstrom": {"within 5 Å": 0.13, "beyond": 0.08}, "localised_orbitals": [{"eV": 1.42, "spin": "both", "filling": 1.0, "share_on_the_near_atoms": 0.81, "largest_shares": {"H267": 0.35, "N41": 0.08, "N44": 0.08, "N43": 0.07}}], "included_correction_for_periodic_images_eV": 0.08, "near_atoms_angstrom": {"H267": [-0.01, 0.0, -0.23], "Ga58": [-1.23, 1.16, -0.88], "Ga55": [-0.42, -1.66, -0.85], "Ga48": [1.66, 0.47, -0.91], "N73": [-1.36, 1.29, 1.12], "N63": [1.83, 0.51, 1.09], "N70": [-0.46, -1.83, 1.13], "Ga89": [0.44, 1.75, 1.69], "Ga88": [1.32, -1.29, 1.69], "N43": [1.38, -1.35, -1.59], "Ga86": [-1.76, -0.51, 1.75], "N44": [0.45, 1.84, -1.68], "N41": [-1.84, -0.54, -1.66], "Ga60": [0.92, 3.54, -0.91], "Ga53": [-3.52, -1.03, -0.88], "N75": [0.92, 3.52, 1.05], "Ga47": [2.67, -2.56, -0.86]}}, "change of HSE06's formation energy in a cell of twice the area, eV": 0.02, "higher_forms_without_the_electronic_search": {"HSE06": [{"eV_higher": 0.12, "net_spin_moment_mu_B": 0, "new_bonds_angstrom": {"Ga80–H267": 1.83, "Ga85–H267": 1.86, "Ga86–H267": 1.79}, "broken_bonds_angstrom": {"Ga136–O153": 2.87}}], "r²SCAN": [{"eV_higher": 0.07, "net_spin_moment_mu_B": 0, "new_bonds_angstrom": {"Ga52–H267": 1.8, "Ga54–H267": 1.83, "Ga59–H267": 1.85}}, {"eV_higher": 0.12, "net_spin_moment_mu_B": 0, "new_bonds_angstrom": {"Ga80–H267": 1.82, "Ga85–H267": 1.85, "Ga86–H267": 1.78}, "broken_bonds_angstrom": {"Ga136–O153": 2.82}}, {"eV_higher": 0.17, "net_spin_moment_mu_B": 0, "new_bonds_angstrom": {"Ga52–H267": 1.92, "Ga53–H267": 1.79, "Ga55–H267": 1.78}}, {"eV_higher": 0.21, "net_spin_moment_mu_B": 0, "new_bonds_angstrom": {"Ga49–H267": 1.83, "Ga50–H267": 1.84, "Ga53–H267": 1.82}}]}}], "agreement_of_the_functionals": {"formation_energies_of_one_sign": "3 of 3"}, "run_times": ["r²SCAN relaxation in our DFT code, 28 runs (266 to 267 atoms): 59 to 561 s each on 16 vCPUs (AMD EPYC, Intel Xeon).", "search of the defect's forms with the learned potential PET-MAD, 2 runs (267 atoms): 480 to 942 s each on 16 vCPUs (AMD EPYC).", "r²SCAN single point with a search for lower states in our DFT code, 4 runs (266 to 267 atoms): 203 to 272 s each on 16 vCPUs (AMD EPYC).", "r²SCAN rough single points on the proposed forms in our DFT code, 8 runs (267 atoms): 127 to 200 s each on 16 vCPUs (AMD EPYC).", "relaxations with a learned potential, and not DFT, 6 runs (267 atoms): 4 to 15 s each on one shared H100.", "HSE06 relaxation in our DFT code (266 atoms): 371 s on 16 vCPUs (AMD EPYC).", "HSE06 single point with a search for lower states in our DFT code, 3 runs (266 to 267 atoms): 37 to 42 s each on one H200.", "HSE06 relaxation in our DFT code, 5 runs (267 to 532 atoms): 19 to 36 s each on one H200.", "HSE06 relaxation in our DFT code (267 atoms): 17 s on one H100.", "HSE06 single point with a search for lower states in our DFT code (267 atoms): 49 s on one H100.", "HISS single point with a search for lower states in our DFT code, 3 runs (267 atoms): 1,428 to 2,577 s each on 32 vCPUs (Intel Xeon).", "HISS single point with a search for lower states in our DFT code (266 atoms): 93 s on one H200.", "TASK single point with a search for lower states in our DFT code, 4 runs (266 to 267 atoms): 142 to 368 s each on 16 vCPUs (AMD EPYC, Intel Xeon, Intel Xeon 6975P-C).", "HSE06 single point with a search for lower states in our DFT code, 3 runs (267 atoms): 931 to 1,211 s each on 32 vCPUs (AMD EPYC, Intel Xeon).", "HSE06 relaxation in our DFT code, 3 runs (533 atoms): 2,124 to 5,620 s each on 60 vCPUs (Intel Xeon)."]}